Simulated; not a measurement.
{"formula": "CsLu7Se11", "space_group": "Cmce", "property": "relaxed structure and ground state", "method": {"name": "vdW-DF-cx", "program": "VASP 6.6.1", "in_general": "The crystal is relaxed with density functional theory in VASP, a plane-wave PAW code, using vdW-DF-cx, a nonlocal van der Waals functional, with spin. DFT starts from a learned potential's guess (PET-MAD or PET-OMat) where that lies near the starting structure, and from the starting structure too where the guess goes far. A few collinear magnetic orders are tried wherever a moment survives, and the relaxation keeps the starting symmetry unless such an order lowers it. All this is at 0 K, for perfectly ordered crystals, without zero-point energy, spin–orbit coupling or a Hubbard U. VASP gives the energies, forces and stresses, and our own optimiser moves the atoms and the cell, with the stress corrected for the finite cutoff."}, "values": {"volume_Å3_per_atom": 27.69, "density_g_per_cm3": 7.03, "formation_energy_eV_per_atom": -1.816, "band_gap_eV": 1.3, "least_direct_gap_eV": 1.42, "magnetic_order": "none"}, "structure": {"cell": {"a": 15.765, "b": 13.767, "c": 19.396}, "sites": [["Cs", "8f", 0, 0.0856, 0.0958], ["Lu", "8c", 0.25, 0.25, 0], ["Lu", "8d", 0.3745, 0, 0], ["Lu", "8f", 0, 0.0935, 0.6749], ["Lu", "16g", 0.1265, 0.174, 0.3291], ["Lu", "16g", 0.2466, 0.0825, 0.8404], ["Se", "8e", 0.25, 0.2587, 0.25], ["Se", "8f", 0, 0.0772, 0.4118], ["Se", "8f", 0, 0.2383, 0.2462], ["Se", "16g", 0.1234, 0.1651, 0.5818], ["Se", "16g", 0.1253, 0.1696, 0.9178], ["Se", "16g", 0.1285, 0.0009, 0.7474], ["Se", "16g", 0.2483, 0.0855, 0.4172]], "relaxed_in": "vdW-DF-cx", "starting_structure": "a measured one from the Crystallography Open Database", "before_relaxation": {"space_group": "Cmce", "cell": {"a": 15.849, "b": 13.858, "c": 19.509}, "sites": [["Cs", "8f", 0, 0.0869, 0.0931], ["Lu", "8c", 0.25, 0.25, 0], ["Lu", "8d", 0.3752, 0, 0], ["Lu", "8f", 0, 0.0953, 0.6754], ["Lu", "16g", 0.1266, 0.1742, 0.3281], ["Lu", "16g", 0.2456, 0.0816, 0.8405], ["Se", "8e", 0.25, 0.2606, 0.25], ["Se", "8f", 0, 0.0756, 0.4104], ["Se", "8f", 0, 0.237, 0.2459], ["Se", "16g", 0.1244, 0.1634, 0.5818], ["Se", "16g", 0.1264, 0.1703, 0.9175], ["Se", "16g", 0.1288, 0.0015, 0.7468], ["Se", "16g", 0.2468, 0.0861, 0.417]]}}, "measured": ["Measured at an unlisted temperature: a = 15.849 Å, b = 13.858 Å and c = 19.509 Å (Lin et al., Inorganic Chemistry, 2012; COD 4328907). The relaxed volume is 1.8% smaller. In the measured cell, the relaxed fractional coordinates put every atom within 0.06 Å of its measured place."], "notes_on_the_results": {"notes": ["Relaxed CsLu₇Se₁₁: space group Cmce, 76 atoms in the primitive cell, 27.69 Å³ per atom, 7.03 g/cm³", "Neighbours: Cs has 11 Se at 3.60 to 4.14 Å. Lu1, Lu2, Lu3 and Lu4 have 6 Se at 2.70 to 2.89 Å [LuSe₆ octahedron, angles 85 to 98°]. Lu5 has 6 Se at 2.71 to 2.84 Å and 1 Lu at 3.51 Å [LuSe₆ octahedron, angles 85 to 95°]. Se1 has 4 Lu (2 at 2.74 and 2 at 2.80 Å). Se2 has 5 Lu (2 at 2.82, 2 at 2.88 and 1 at 2.89 Å). Se3 has 3 Lu (1 at 2.70 and 2 at 2.71 Å) and 1 Cs at 3.60 Å. Se4 and Se6 have 4 Lu at 2.77 to 2.84 Å and 1 Cs at 3.84 to 3.95 Å. Se5 has 3 Lu (1 at 2.71 and 2 at 2.76 Å) and 2 Cs at 4.04 and 4.14 Å. Se7 has 4 Lu (1 at 2.75, 2 at 2.78 and 1 at 2.84 Å) and 1 Cs at 3.98 Å.", "Formation energy: −1.816 eV per atom, from bcc Cs (space group Im-3m), hcp Lu (space group P6_3/mmc) and trigonal Se (space group P3_121).", "Magnetism: no moments survive from a start with parallel spins.", "Band gap (vdW-DF-cx): 1.30 eV, indirect, from Γ to the zone-boundary point k = (1, 0, 0). The least direct gap is 1.42 eV, at Γ. Here k is in the reciprocal axes of the conventional cell."]}, "run_times": {"this_calculation": ["The learned potential PET-MAD, first guess at the structure, which DFT may not use (76 atoms): 16 s on 4 vCPUs (AMD EPYC).", "VASP, vdW-DF-cx single point, 2 runs (76 atoms): 43 min (4 k-points, spin-polarised, light settings) and 48 min (16 k-points) on 32 vCPUs (Intel Xeon).", "The learned potential PET-OMat, finite-difference Hessian to precondition DFT's relaxation (76 atoms): 16 s on 4 vCPUs (Intel Xeon).", "VASP, vdW-DF-cx relaxation (76 atoms, 4 k-points, 10 steps): 3.0 h on 32 vCPUs (Intel Xeon).", "VASP, vdW-DF-cx single point with band energies (76 atoms, 8 k-points, bands at 20 k-points): 1.9 h on 32 vCPUs (AMD EPYC).", "Together these used 206 vCPU-hours."]}}